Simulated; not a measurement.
{"formula": "V2Pd9Bi", "space_group": "P4/mmm", "property": "magnetocrystalline anisotropy and orbital moments", "method": {"name": "r²SCAN with spin–orbit coupling, in the projected form, by second variation, summed by tetrahedra", "program": "dft", "known_error": "On 20 ferromagnetic metals in our tests, given their measured structures and orders, it had the measured easy direction for 16 and the anisotropy constant within a factor of two for 10, but another order can reverse its sign. r²SCAN has no unique form for spins that can tilt. On 60 random magnets with small cells, in the DFT code but with smearing, older PAW data and coarser k-meshes, the spin–orbit part in its multicollinear form, which we trust less, differed from the projected form's by a median of 21%, and had the other sign for 6. In the projected form, second variation came within 10% of self-consistent runs for 56 of the 58 of those that had both."}, "notes": ["With so heavy an element, second variation can be a third off a self-consistent result.", "The anisotropy is for 0 K, and includes the dipolar energy. We haven't tested the orbital moments against measurements.", "The remaining notes are on the crystal's structure and ground state.", "r²SCAN can give a metal moments that are too large, or that the real one lacks, and can choose the wrong order."], "values": {"anisotropy_constant_MJ_per_m3": 2.57, "anisotropy_energy_meV_per_magnetic_atom": 1.5, "easy_axis": "c", "direction_is_clear_of_the_k_point_error": true, "orbital_moments_μB": {"spins along c": {"V": 0.029, "Bi": 0.004}, "spins along a": {"V": 0.023, "Bi": 0.003}}}, "structure": {"cell": {"a": 3.961, "c": 11.866}, "sites": [["V", "2g", 0, 0, 0.3401], ["Pd", "1c", 0.5, 0.5, 0], ["Pd", "2e", 0, 0.5, 0.5], ["Pd", "2h", 0.5, 0.5, 0.3395], ["Pd", "4i", 0, 0.5, 0.1809], ["Bi", "1a", 0, 0, 0]], "relaxed_in": "r²SCAN", "starting_structure": "a calculated one from the Alexandria database"}, "ground_state": {"method": "r²SCAN", "program": "dft", "energy_above_hull_meV_per_atom": 12, "magnetic_order": "antiferromagnetic"}, "notes_on_the_results": {"notes": ["In the calculated order, spins are opposed in all of the V–V pairs at 3.80 Å and in all at 3.96 Å. The real crystal's pattern can be another.", "Spin–orbit coupling is added to the collinear state by second variation. In r²SCAN the spin moments within atomic spheres are V ±1.88 μB.", "The easy axis is c. Spins at right angles to it, along a, cost 1.49 meV per magnetic atom more, so K = 2.57 MJ/m³, to within about 0.13 from the k-points and how they are summed.", "In meV per magnetic atom, the energy along a less that along c is made of +1.37 from spin–orbit coupling in second variation with smearing, +0.12 from removing the smearing and +0.00 from the dipolar fields between the atoms (without a sample's shape). Half the change in each element's spin–orbit energy is V −0.06, Pd +0.31, Bi +0.76. That splits what two elements cause together equally between them, and would add up to the first part if second order were exact.", "Orbital moments are means over a site's atoms, projected on orthogonalised (Löwdin) atomic orbitals, in second variation, and positive where parallel to the atom's spin.", "The dipolar part is summed over the spin density of the run without spin–orbit coupling. It leaves out each atom's field on itself, taking an atom to be all the points that lie nearest to it.", "In its projected form, r²SCAN sees the spin density only along the direction that is being tested, so a tilt of the spins away from that direction has no exchange field.", "The finest k-mesh has 1,176 points. The directions' energies are summed on it by tetrahedra, which have no smearing but converge more slowly with the k-mesh. The density, the spin and orbital moments and the elements' shares have a Gaussian smearing of 0.1 eV. The PAW data and the cutoff, of 429 eV, are the defaults of the DFT code."]}, "run_times": {"this_property": ["r²SCAN single point (24 atoms, 147 k-points, spin-polarised): 44 s on 8 vCPUs (Intel Xeon).", "NumPy and SciPy, dipolar sum over the spin density: 11 s on 8 vCPUs (Intel Xeon).", "r²SCAN single point with force-theorem magnetic anisotropy, continued from the converged state (24 atoms, 147 k-points, 1,176-point k-mesh for the non-self-consistent bands, spin-polarised): 6.8 min on 8 vCPUs (Intel Xeon).", "Together these used 62 vCPU-minutes."]}}